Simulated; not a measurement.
{"formula": "SrCuAs2", "space_group": "Cmcm", "property": "Bader charges", "method": {"name": "r²SCAN, with Bader's analysis of the density", "program": "our DFT code", "known_error": "In our tests on over 100 crystals, our DFT code's and VASP's mean charges of an element differed by 0.01 e in the median, and by about 0.3 e at most, in perchlorates, where our DFT code's match a calculation with all the electrons."}, "notes": ["Sites are numbered by element in the order of the structure's list, and are given only where an element's atoms differ by 0.05 e or more.", "A Bader charge is not an oxidation state: in a salt it's usually smaller, and in an alloy it also counts how the atoms share the space.", "Our own script averages the atoms' charges, and gives any maximum of the density on a bond between two like atoms of a non-metal or metalloid to those atoms.", "Electrons between the atoms, as in an electride, count as an atom's unless the density has a maximum there."], "structure": {"cell": {"a": 4.429, "b": 16.629, "c": 4.598}, "sites": [["Sr", "4c", 0, 0.1053, 0.25], ["Cu", "4c", 0, 0.3178, 0.25], ["As", "4c", 0, 0.4652, 0.25], ["As", "4c", 0, 0.7483, 0.25]], "relaxed_in": "r²SCAN", "starting_structure": "a calculated one from the Alexandria database"}, "values": {"mean_charges_e": {"Sr": 1.43, "Cu": 0.08, "As": -0.76}, "charges_of_unlike_sites_e": {"As1": -0.85, "As2": -0.66}, "mean_basin_volumes_Å3": {"Sr": 18.7, "Cu": 14.5, "As": 25.7}}, "ground_state": {"method": "r²SCAN", "program": "our DFT code", "energy_above_hull_meV_per_atom": 26, "magnetic_order": "none"}, "run_times": {"this_property": ["Our DFT code, r²SCAN single point with Bader charges (8 atoms, 540 k-points): 35 s on 4 vCPUs (AMD EPYC)."]}}